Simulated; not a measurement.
{"step": "CH3CH* → CH2CH* + H*", "face": "Mo(110)", "about": "Part of a network of reactions for the thermal atomic layer deposition of Mo on itself. The slab was cut from the crystal at rev-vdW-DF2's lattice (a = 3.149 Å), and is 6.7 Å thick, with its lowest 50% of atoms held. In rev-vdW-DF2's tests of this slab with Cl, CO and an adatom, a finer k-mesh than the energies' moved an energy of adsorption by up to 0.03 eV (1.5%), a wider cell (where the site was the same) by 0.02 eV (0.8%), and more held layers by 0.02 eV (0.9%), where the percentages are of those energies' mean size. ", "method": "Plane-wave PAW DFT in our DFT code. rev-vdW-DF2 made the structures and vibrations, from starts that learned potentials proposed, and r²SCAN+rVV10, optB88-vdW and RPBE are single points on those structures. optB88-vdW is close kin to rev-vdW-DF2, so their agreement shows little, and RPBE has no dispersion, so it binds large fragments too weakly. A star marks what is adsorbed. Each fragment is alone in its cell on a clean face, where a film that grows is crowded and rough. Energies are electronic, with no zero-point energy unless they say so. The slab is Mo64, with its lowest 32 atoms held, in a cell of 1.12 nm² by 22.5 Å, with a dipole correction. Its k-mesh is 2×2 shifted for structures and 3×3 for energies, which are extrapolated from a Gaussian smearing of 0.2 eV. Each energy had a search for lower electronic states. rev-vdW-DF2's also tested for a magnet, and the other methods have spin only where it found one. Wavenumbers are with the slab held still, so by the reduced mass the stretch of a bond to one of its atoms is too low, by up to about half where that atom is much the lighter. Reactants and products are each at their lowest found, and apart, from runs that aren't among those timed here. Atoms count as bonded within 1.22 times the sum of their covalent radii plus 0.1 Å, and hollows of different stacking aren't told apart.", "search": "The learned potential PET-MAD began 18 scans and 40 guesses with the bonds half made, and refined the lowest, which it also tried at 24 other places. DFT tried 3 of the lowest paths, and a lower one may exist. Moves between sites and conformers are taken to be faster than the step. One calculator jumped between all these structures, which is the likely cause of any warning on its trajectory's energy.", "known_errors": ["Against 15 barriers of small molecules on Ru, Rh, Ir and NiAl, derived from measurements (three are those of functionals that match molecular beams, one of them RPBE), the mean absolute error was 0.41 eV (46% of the mean size) in rev-vdW-DF2, 0.50 (55%) in r²SCAN+rVV10, 0.35 (39%) in optB88-vdW and 0.16 (18%) in RPBE. On average rev-vdW-DF2 put the 7 from the gas 0.56 eV (77%) too low, the 5 splittings on the surface 0.29 eV (31%) too low and the 3 recombinations 0.28 eV (22%) too high. In rev-vdW-DF2, 29 differences between them of over 0.2 eV (0.87 on average) were 58% off, and 86% had the right sign. So rev-vdW-DF2 missed our pass mark (0.2 eV and 25%, with differences under 50% off and 85% right in sign). RPBE met it. Trends between faces are barely tested. No measured case had a halogen, a precursor or a large ligand, or was on Mo or a silicide.", "A random 162 steps were searched again on PET-MAD alone, about three times as hard and from another seed. In rev-vdW-DF2 its top was over 0.1 eV lower (about 14% of a typical barrier) in 24, and that much higher in 11. Only 10 of the lower ones were converged saddles that lead to the products, and those were at most 0.5 eV lower.", "As a test of the program alone, VASP made r²SCAN+rVV10 single points on the same structures for 1099 steps of smaller fragments without spin. Its barriers differed from our DFT code's by a mean 0.004 eV (0.6% of their mean size), and by at most 0.03."], "outcome": "The top is a saddle that was converged on DFT's forces, with a negative curvature along its mode. DFT relaxations from its two sides gave the structures before and after it. Those could stop at 0.05 eV/Å, so either may be a shelf and no true minimum.", "top_above_the_reactants_eV": {"rev-vdW-DF2": 0.21, "r²SCAN+rVV10": 0.21, "optB88-vdW": 0.24, "RPBE": 0.24, "range": "0.03 eV, 13% of their mean size (0.03 eV without RPBE)"}, "reaction_energy_eV": {"rev-vdW-DF2": -0.67, "r²SCAN+rVV10": -0.75, "optB88-vdW": -0.63, "RPBE": -0.55, "range": "0.20 eV, 31% of their mean size (0.12 eV without RPBE)", "signs": "agree"}, "rates": {"about": "By transition-state theory, at kT/h over the highest in free energy of the top and the two sides, with no tunnelling, diffusion or count of equivalent paths. Where two fragments meet, a constant is per site, and is to be multiplied by both coverages. The adsorbate's atoms vibrate harmonically on a rigid slab, with imaginary modes and those under 50 cm⁻¹ raised to that, which understates the entropy of what is loosely bound.", "°C": [200, 300, 400], "forward": {"rev-vdW-DF2_zero_point_change_to_the_top_eV": -0.11, "rev-vdW-DF2_prefactor_over_the_top_at_300_°C_per_s": "7.0e+12", "log10_rate_constant_per_s": {"rev-vdW-DF2": [11.8, 12.0, 12.2], "r²SCAN+rVV10": [11.7, 11.9, 12.1], "optB88-vdW": [11.5, 11.7, 12.0], "RPBE": [11.4, 11.7, 11.9], "range": [0.4, 0.3, 0.3], "range_without_RPBE": [0.3, 0.3, 0.2]}}, "backward": {"rev-vdW-DF2_zero_point_change_to_the_top_eV": 0.02, "rev-vdW-DF2_prefactor_over_the_top_at_300_°C_per_s": "1.2e+13", "log10_rate_constant_per_s": {"rev-vdW-DF2": [3.4, 5.2, 6.4], "r²SCAN+rVV10": [2.5, 4.4, 5.7], "optB88-vdW": [3.6, 5.3, 6.5], "RPBE": [4.4, 5.9, 7.0], "range": [1.9, 1.5, 1.3], "range_without_RPBE": [1.1, 0.9, 0.8]}}}, "in_rev-vdW-DF2": {"apart": {"CH3CH*": "C to 3 Mo; H to 1 Mo (×2); C to 1 Mo", "CH2CH*": "C to 3 Mo; C to 2 Mo; H to 1 Mo", "H*": "H to 3 Mo"}, "along_the_path": {"before": {"eV_against_the_top_on_the_structures_mesh": -0.19, "parting_C3–H4_Å": 1.18, "bonded": "C to 3 Mo; H to 1 Mo (×2); C to 1 Mo"}, "top": {"eV_against_the_top_on_the_structures_mesh": 0.0, "parting_C3–H4_Å": 1.54, "bonded": "C to 3 Mo; H to 1 Mo (×2); C to 1 Mo"}, "after": {"eV_against_the_top_on_the_structures_mesh": -0.88, "parting_C3–H4_Å": 2.88, "bonded": "C to 3 Mo; C to 2 Mo; H to 3 Mo; H to 1 Mo"}}, "at_the_top": {"bonds_to_the_slab_Å": {"C1–Mo(s)": [2.16, 2.25, 2.25], "H2–Mo(s)": [2.03], "C3–Mo(s)": [2.35], "H4–Mo(s)": [1.81]}, "own_bonds_Å": {"C1–H2": 1.16, "C1–C3": 1.46, "C3–H5": 1.1, "C3–H6": 1.1}, "bader_charge_e": -0.91, "bader_charges_e": {"C1": -0.67, "H2": -0.02, "C3": -0.12, "H4": -0.17, "H5": 0.05, "H6": 0.03}, "work_function_eV": {"clean": 4.84, "with_it": 4.5}, "d_band_centre_of_the_bonded_atoms_when_clean_eV": -0.21, "largest_move_of_a_slab_atom_Å": 0.12, "wavenumbers_cm-1": "915i 142 239 330 367 401 476 679 877 1017 1071 1125 1238 1412 1679 2355 2948 3013", "structure_Å": "C1 0.00 0.00 1.52; H2 -0.86 0.63 1.97; C3 1.21 0.21 2.32; H4 2.47 0.70 1.59; H5 1.18 0.98 3.10; H6 1.74 -0.69 2.66; Mo(s) -0.34 -1.57 0.07; Mo(s) -1.34 1.05 0.05; Mo(s) 1.45 0.99 0.12"}}, "run_times": ["a search for a fragment's poses with the learned potential PET-MAD (70 atoms): 89 s on 16 vCPUs (AMD EPYC).", "a search for a step's saddles with the learned potential PET-MAD (70 atoms): 226 s on 16 vCPUs (AMD EPYC).", "rev-vdW-DF2 search for a saddle and its ends in our DFT code, with the learned potential PET-MAD choosing the steps (70 atoms): 575 s on 16 vCPUs (AMD EPYC).", "rev-vdW-DF2 relaxation of a slab in our DFT code (64 atoms): 29 s on 16 vCPUs (AMD EPYC).", "rev-vdW-DF2 single point on a slab in our DFT code, with a search for lower electronic states, 3 runs (64 to 70 atoms): 19 to 332 s each on 16 vCPUs (AMD EPYC).", "r²SCAN+rVV10 single point on a slab in our DFT code, with a search for lower electronic states, 2 runs (64 to 70 atoms): 110 to 123 s each on 16 vCPUs (AMD EPYC).", "optB88-vdW single point on a slab in our DFT code, with a search for lower electronic states, 2 runs (64 to 70 atoms): 37 to 49 s each on 16 vCPUs (AMD EPYC).", "RPBE single point on a slab in our DFT code, with a search for lower electronic states, 2 runs (64 to 70 atoms): 32 s each on 16 vCPUs (AMD EPYC).", "rev-vdW-DF2 force constants of an adsorbate by finite differences in our DFT code (70 atoms): 443 s on 16 vCPUs (AMD EPYC)."]}